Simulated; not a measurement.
{"material": "amorphous SiO₂/largely crystalline HfO₂ with an oxide layer of 75% Ca and 25% Nb", "family": "dipole layers between amorphous silica and largely crystalline hafnia", "design": {"dopant": "Nb", "codopant": "Ca", "share": 75}, "added_cations_1e14_per_cm2": {"Ca": 5.44, "Nb": 1.81}, "method": "Learned potentials made this structure. NEP89 quenched the two films, and PET-MAD relaxed them, and then, with every mass set to 25 u, melted the middle of the stack at 5000 K, held it at 3200 K for 4.5 ps, cooled it to 1400 K in 9 ps and then to 100 K, and relaxed it. r²SCAN at 500 eV (PAW, Γ point, dipole correction) then relaxed it for up to 12 steps, towards 0.12 eV/Å. Atoms tagged 0 stayed where the potentials put them, and those tagged 2 moved as one body. The undoped stacks' and crystalline oxides' values were calculated beforehand in the DFT code, with the same PAW files. A threshold shift is the vacuum step of a blank, which is the same stack with a layer of HfO₂, less this stack's.", "check_against_measurements": "This method missed its check: for six elements, differences between mean shifts were 0.32 V off, where 0.25 was allowed and predicting no change gives 0.44. That supports a large change's direction, and not its size. The other quantities are unchecked. No measured shift was compared for Ca. No measured shift was compared for Nb.", "limits": "There is no silicon channel, gate metal or fixed charge, and the layer was put at the interface by hand. The potentials have no explicit long-range electrostatics. PET-MAD's energies favour large dipoles more than r²SCAN's do, so it probably exaggerates differences between layers. The slab's free faces can set its gap. The melt's height is fixed by an assumed volume for each oxide, which the added thickness mostly repeats.", "note": "This is one small glass. Its step scatters from glass to glass by 0.6 to 1.2 V, depending on the layer, so only the mean of many is a prediction. A state's shares are as the DFT code divides it among the atoms, and another division would give other shares.", "zero_of_the_shifts": "The blank only adds HfO₂ to HfO₂, which should shift nothing, yet its vacuum step lies 0.26 ± 0.05 V from that of the stack with no layer, for an unknown cause. So the zero of these shifts is unsure by about that much, and those from the blank were mostly more negative than the measured ones.", "threshold_shift_of_all_cells_V": {"mean": -0.777, "standard_error": 0.077, "cells": 128, "mean_from_the_stack_with_no_layer": -0.513}, "r2SCAN": {"vacuum_step_hafnia_less_silica_eV": 0.235, "slab_gap_eV": 3.885, "highest_filled_state_shares": {"O": 0.96, "Si": 0.0, "Hf": 0.04, "Ca": 0.0, "Nb": 0.0}, "lowest_empty_state_shares": {"O": 0.64, "Si": 0.32, "Hf": 0.0, "Ca": 0.03, "Nb": 0.01}, "threshold_shift_V": -1.843, "largest_force_left_eV_per_angstrom": 0.085, "dopants": {"Ca": {"effective_coordination_number": 4.63, "oxygen_bond_angstrom": 2.34, "share_of_its_oxygens_on_Si": 0.5, "share_of_its_oxygens_on_Hf": 0.35}, "Nb": {"effective_coordination_number": 4.34, "oxygen_bond_angstrom": 1.907, "share_of_its_oxygens_on_Si": 0.11, "share_of_its_oxygens_on_Hf": 0.56}}, "Si_O_Si_bridges": 44, "oxygens_on_one_Si": 8, "O_O_bonds": 0}, "structure_from_the_learned_potentials": {"cell_angstrom": [10.5, 10.5, 29.0], "elements": "O O O Si O Si O Si O O O Si Si O Si O Si O O Si O O O Si Si O O O Si Si O Si O Si O Si O Si O Si O O Si O Si O O O O Si O O O O O O O O O O Si O Si O Si O O O O O Si O Hf Hf O Hf O O O O O O Hf O Hf Hf O Hf O Hf O O O O O Hf Hf Hf O O Hf O Hf O O O O Hf Hf O O O Hf O O O Hf O O Hf O O O Hf O O O O O O Hf O Hf O O O Hf O O Hf O O Hf O O Ca Ca O O O O O Ca Nb Nb O O Ca O Ca Ca O O", "tags": "1110100110100011111010010000001110010101011001001011010100111100100011102221121221221211112211121112121211212121221211222122212121112122121212211111111111111111111", "positions_angstrom": [[2.447, 5.852, 9.984], [4.26, 2.072, 12.231], [4.48, 0.572, 9.926], [3.048, 6.274, 8.554], [6.179, 6.591, 10.257], [3.704, 4.766, 6.089], [3.866, 1.414, 7.6], [4.574, 0.647, 11.54], [1.143, 0.051, 12.731], [5.513, 8.206, 5.474], [8.821, 7.202, 10.643], [8.765, 9.824, 6.407], [5.03, 0.634, 8.416], [2.208, 0.648, 5.65], [2.125, 9.607, 11.846], [6.116, 0.256, 11.928], [5.745, 7.614, 9.083], [8.481, 10.284, 11.672], [8.373, 1.585, 9.934], [8.962, 6.721, 6.598], [7.478, 5.641, 12.33], [8.94, 5.704, 7.878], [10.147, 10.12, 5.563], [4.012, 4.912, 15.107], [7.987, 1.631, 8.394], [7.657, 6.452, 5.628], [0.04, 3.918, 9.035], [5.44, 9.821, 7.525], [5.764, 9.775, 5.918], [8.961, 4.293, 8.674], [3.66, 10.016, 12.206], [7.009, 9.53, 11.313], [1.195, 1.574, 8.804], [3.611, 1.467, 5.999], [2.461, 5.691, 5.486], [7.425, 6.902, 11.318], [8.666, 0.412, 7.597], [0.792, 2.716, 9.876], [1.766, 6.825, 7.733], [1.078, 10.483, 9.103], [6.324, 6.992, 7.672], [8.118, 4.376, 10.058], [4.904, 3.552, 12.513], [6.371, 1.542, 8.466], [6.106, 6.777, 6.066], [0.039, 1.833, 11.055], [8.414, 3.063, 7.744], [5.112, 5.533, 5.663], [2.079, 9.907, 10.212], [1.471, 6.856, 6.124], [6.426, 9.053, 9.797], [10.141, 10.071, 9.76], [4.819, 0.511, 5.322], [4.959, 3.974, 14.055], [8.879, 8.308, 7.003], [6.421, 3.327, 11.921], [3.632, 4.993, 7.71], [3.628, 3.132, 5.677], [1.803, 8.071, 12.075], [2.091, 3.322, 10.588], [9.444, 0.666, 10.706], [6.945, 8.206, 12.204], [1.202, 9.896, 6.069], [1.726, 8.403, 5.589], [7.826, 4.19, 11.67], [1.096, 9.805, 7.673], [4.09, 7.516, 8.753], [7.354, 10.024, 5.59], [8.95, 3.461, 12.49], [4.003, 4.651, 11.725], [2.477, 4.766, 11.218], [10.402, 6.494, 5.856], [4.081, 9.343, 23.244], [9.338, 9.338, 23.256], [5.228, 0.59, 23.678], [3.175, 9.194, 19.395], [1.665, 2.318, 18.055], [0.302, 2.338, 21.859], [1.636, 9.275, 18.083], [5.554, 5.842, 21.858], [5.224, 4.092, 23.673], [2.466, 4.583, 14.758], [4.077, 5.839, 23.243], [8.084, 2.338, 21.673], [5.612, 0.522, 18.407], [1.419, 0.59, 22.141], [7.053, 7.664, 15.734], [0.345, 7.66, 18.114], [7.083, 9.516, 17.914], [7.958, 5.893, 19.556], [0.305, 9.339, 21.86], [8.079, 5.841, 21.672], [1.719, 0.61, 19.98], [9.615, 2.162, 17.893], [6.889, 4.053, 20.032], [1.414, 7.588, 22.137], [5.636, 3.905, 18.152], [3.066, 2.295, 19.525], [6.953, 7.629, 20.062], [2.788, 0.594, 23.616], [0.467, 0.532, 18.353], [10.481, 7.584, 23.671], [2.785, 5.838, 19.568], [5.224, 7.59, 23.674], [4.467, 2.167, 18.007], [9.451, 9.25, 14.502], [8.042, 0.59, 23.634], [8.351, 8.966, 16.238], [4.078, 2.339, 23.245], [4.223, 0.492, 19.883], [2.827, 5.836, 21.654], [4.396, 9.572, 17.784], [1.415, 4.088, 22.138], [2.833, 9.35, 21.656], [4.001, 7.297, 19.004], [5.559, 9.342, 21.864], [8.301, 2.348, 19.541], [4.193, 6.517, 14.953], [2.784, 4.091, 23.612], [9.336, 2.335, 23.255], [0.299, 5.837, 21.855], [9.45, 0.596, 19.797], [8.039, 7.59, 23.629], [6.669, 4.09, 22.155], [10.481, 4.086, 23.673], [9.925, 1.718, 14.266], [2.831, 2.337, 21.655], [4.131, 4.25, 19.453], [2.785, 7.592, 23.606], [6.935, 0.57, 20.028], [8.246, 9.32, 19.551], [9.352, 4.297, 19.22], [9.333, 5.836, 23.254], [4.649, 4.603, 16.579], [8.038, 4.089, 23.629], [8.088, 9.347, 21.673], [0.452, 3.95, 18.017], [10.485, 0.587, 23.676], [1.64, 7.57, 20.026], [6.673, 0.591, 22.158], [9.638, 7.241, 16.572], [5.558, 2.34, 21.865], [6.668, 7.591, 22.156], [1.625, 4.026, 19.99], [7.811, 3.247, 15.244], [8.093, 5.638, 15.818], [0.436, 7.002, 10.718], [10.235, 3.965, 16.128], [9.625, 9.425, 17.941], [0.445, 0.624, 16.255], [9.39, 7.39, 19.448], [1.684, 8.886, 14.994], [7.727, 1.725, 13.372], [9.067, 2.114, 15.94], [0.516, 10.185, 14.592], [1.383, 5.82, 17.997], [7.998, 0.555, 15.803], [0.546, 3.691, 13.849], [1.341, 5.284, 12.216], [5.147, 7.507, 16.903], [2.222, 6.911, 14.014], [6.951, 5.546, 17.843], [6.968, 2.299, 18.042]]}, "structure_after_r2SCAN": {"cell_angstrom": [10.5, 10.5, 29.0], "elements": "O O O Si O Si O Si O O O Si Si O Si O Si O O Si O O O Si Si O O O Si Si O Si O Si O Si O Si O Si O O Si O Si O O O O Si O O O O O O O O O O Si O Si O Si O O O O O Si O Hf Hf O Hf O O O O O O Hf O Hf Hf O Hf O Hf O O O O O Hf Hf Hf O O Hf O Hf O O O O Hf Hf O O O Hf O O O Hf O O Hf O O O Hf O O O O O O Hf O Hf O O O Hf O O Hf O O Hf O O Ca Ca O O O O O Ca Nb Nb O O Ca O Ca Ca O O", "tags": "1110100110100011111010010000001110010101011001001011010100111100100011102221121221221211112211121112121211212121221211222122212121112122121212211111111111111111111", "positions_angstrom": [[2.439, 5.78, 9.951], [4.172, 1.995, 12.087], [4.418, 0.463, 9.88], [3.048, 6.274, 8.554], [6.135, 6.513, 10.244], [3.704, 4.766, 6.089], [3.866, 1.414, 7.6], [4.439, 0.533, 11.492], [0.775, -0.386, 12.409], [5.513, 8.206, 5.474], [8.732, 7.21, 10.645], [8.765, 9.824, 6.407], [5.03, 0.634, 8.416], [2.208, 0.648, 5.65], [2.041, 9.343, 11.727], [5.971, 0.116, 11.891], [5.729, 7.565, 9.088], [8.37, 10.246, 11.622], [8.418, 1.564, 9.926], [8.962, 6.721, 6.598], [7.429, 5.567, 12.314], [8.94, 5.704, 7.878], [10.147, 10.12, 5.563], [3.772, 4.206, 15.071], [7.987, 1.631, 8.394], [7.657, 6.452, 5.628], [0.04, 3.918, 9.035], [5.44, 9.821, 7.525], [5.764, 9.775, 5.918], [8.961, 4.293, 8.674], [3.464, 9.987, 12.198], [6.94, 9.443, 11.281], [1.141, 1.511, 8.835], [3.611, 1.467, 5.999], [2.461, 5.691, 5.486], [7.36, 6.841, 11.328], [8.666, 0.412, 7.597], [0.773, 2.687, 9.872], [1.766, 6.825, 7.733], [1.05, 10.415, 9.118], [6.324, 6.992, 7.672], [8.185, 4.341, 10.099], [4.836, 3.443, 12.417], [6.371, 1.542, 8.466], [6.106, 6.777, 6.066], [0.019, 1.858, 11.109], [8.414, 3.063, 7.744], [5.112, 5.533, 5.663], [2.077, 9.706, 10.106], [1.471, 6.856, 6.124], [6.395, 8.987, 9.766], [10.115, 10.05, 9.775], [4.819, 0.511, 5.322], [4.979, 3.678, 13.985], [8.879, 8.308, 7.003], [6.327, 3.284, 11.738], [3.632, 4.993, 7.71], [3.628, 3.132, 5.677], [1.936, 7.774, 11.901], [2.146, 3.239, 10.473], [9.453, 0.623, 10.76], [6.832, 8.137, 12.196], [1.202, 9.896, 6.069], [1.726, 8.403, 5.589], [7.761, 4.119, 11.677], [1.096, 9.805, 7.673], [4.09, 7.516, 8.753], [7.354, 10.024, 5.59], [8.752, 3.343, 12.641], [3.93, 4.617, 11.763], [2.429, 4.673, 11.168], [10.402, 6.494, 5.856], [3.775, 8.114, 23.006], [9.032, 8.11, 23.018], [4.922, -0.638, 23.44], [2.865, 8.031, 19.187], [1.387, 1.117, 17.833], [-0.005, 1.11, 21.621], [1.363, 8.104, 17.799], [5.247, 4.613, 21.62], [4.918, 2.864, 23.435], [2.337, 3.814, 14.448], [3.771, 4.611, 23.005], [7.778, 1.11, 21.435], [5.325, -0.664, 18.17], [1.113, -0.638, 21.903], [6.959, 6.529, 15.516], [0.122, 6.469, 17.858], [6.812, 8.315, 17.637], [7.676, 4.665, 19.341], [-0.002, 8.111, 21.622], [7.773, 4.613, 21.434], [1.429, -0.621, 19.735], [9.337, 1.023, 17.742], [6.566, 2.821, 19.777], [1.107, 6.36, 21.899], [5.354, 2.722, 17.915], [2.794, 1.102, 19.294], [6.661, 6.417, 19.8], [2.481, -0.634, 23.378], [0.165, -0.656, 18.131], [10.175, 6.356, 23.433], [2.539, 4.654, 19.34], [4.917, 6.362, 23.436], [4.2, 0.99, 17.765], [9.331, 8.225, 14.162], [7.736, -0.638, 23.396], [8.244, 7.852, 15.923], [3.772, 1.111, 23.007], [3.939, -0.673, 19.659], [2.52, 4.608, 21.416], [4.105, 8.393, 17.596], [1.109, 2.86, 21.9], [2.526, 8.122, 21.418], [3.747, 6.145, 18.901], [5.253, 8.114, 21.626], [7.986, 1.13, 19.334], [3.846, 5.813, 15.198], [2.478, 2.863, 23.374], [9.029, 1.107, 23.017], [-0.008, 4.608, 21.617], [9.155, -0.625, 19.56], [7.732, 6.362, 23.391], [6.363, 2.862, 21.917], [10.174, 2.858, 23.435], [9.535, 0.932, 14.058], [2.525, 1.109, 21.417], [3.85, 3.041, 19.234], [2.478, 6.364, 23.368], [6.641, -0.651, 19.778], [7.943, 8.09, 19.293], [9.065, 3.089, 19.09], [9.027, 4.608, 23.016], [4.265, 3.567, 16.474], [7.731, 2.861, 23.391], [7.781, 8.119, 21.435], [0.179, 2.766, 17.899], [10.179, -0.641, 23.438], [1.331, 6.378, 19.771], [6.367, -0.637, 21.92], [9.611, 6.175, 16.16], [5.252, 1.112, 21.627], [6.362, 6.363, 21.918], [1.346, 2.822, 19.759], [7.421, 2.24, 15.237], [7.966, 4.526, 15.611], [0.329, 6.791, 10.744], [9.945, 2.9, 16.014], [9.355, 8.225, 17.711], [-0.013, -0.351, 16.027], [9.075, 6.137, 19.085], [1.624, 8.535, 14.548], [7.448, 1.526, 13.156], [8.694, 1.036, 15.841], [0.154, 9.493, 14.252], [1.124, 4.618, 17.787], [7.774, -0.558, 15.619], [0.352, 2.963, 13.826], [1.214, 5.094, 12.11], [5.182, 6.46, 16.993], [2.18, 6.47, 13.9], [6.707, 4.355, 17.605], [6.718, 1.099, 17.773]]}, "run_times": ["melt and quench of 2 cells with the learned potential PET-MAD, 64 runs (163 atoms): 3,437 to 7,328 s each on 4 vCPUs (AMD EPYC).", "r²SCAN relaxation, 128 runs (163 atoms): 124 to 927 s each on 16 vCPUs (AMD EPYC, Intel Xeon).", "HSE06 single point, 4 runs (163 atoms): 582 to 1,084 s each on 16 vCPUs (AMD EPYC, Intel Xeon)."]}